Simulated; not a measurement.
{"formula": "Rb3AuAt2", "space_group": "Immm", "property": "relaxed structure and formation energy", "method": {"name": "r²SCAN+rVV10", "program": "our DFT code", "known_error": "On compounds with a large volume per atom in our tests, it missed measured formation enthalpies by 0.06 eV per atom and volumes by 1.7% on average."}, "notes": ["A learned potential took the relaxation's first steps, and DFT finished it. No distortion of lower symmetry was looked for, except any that an order of spins or orbitals brings, so the crystal may be unstable against one.", "The values with spin–orbit coupling rest on a further run, with no atom moved. All the others leave it out. In our tests on six compounds, our DFT code and VASP differed by 0.01 eV per atom on average in the coupling's effect on the formation energy.", "The hull is built from a list of measured and predicted phases of these elements, in the same method. Most of those were relaxed by a learned potential and then loosely by DFT, which in a few left the potential's cell as it was.", "A label such as Rb1 counts that element's sites, in the structure's order.", "The formation energy is relative to bcc Rb, fcc Au and solid At₂ (a calculated form, as the solid has never been made).", "Our list of phases has no other structure of this formula, so none was compared.", "Nearly all the compounds of At from which the hull is built are copies of like elements' compounds, so a missing competing phase is likelier than usual.", "Spin–orbit coupling, left out unless a result names it, is strong in At. In our r²SCAN tests it raised four astatides' formation energies by 0.2 eV per At atom, lowered KAtF₄'s by as much, and narrowed the astatides' gaps by up to 0.9 eV.", "Astatine has no stable isotope, so this crystal is radioactive.", "The gap in r²SCAN+rVV10 is typically 20 to 30% too narrow, by our tests.", "With spin–orbit coupling a gap in r²SCAN+rVV10 is usually too narrow, so it needn't be nearer the real one than the gap without."], "structure": {"cell": {"a": 5.132, "b": 7.307, "c": 15.424}, "sites": [["Rb", "2a", 0, 0, 0], ["Rb", "4i", 0, 0, 0.3473], ["Au", "2d", 0.5, 0, 0.5], ["At", "4j", 0.5, 0, 0.1715]], "relaxed_in": "r²SCAN+rVV10", "before_relaxation": {"source": "a guess, made by putting other elements into another crystal's structure, with its cell estimated from like compounds, by learned potentials and a fit to DFT's volumes", "space_group": "Immm", "cell": {"a": 5.2, "b": 7.432, "c": 15.757}, "sites": [["Rb", "2a", 0, 0, 0], ["Rb", "4i", 0, 0, 0.3529], ["Au", "2d", 0.5, 0, 0.5], ["At", "4j", 0.5, 0, 0.1763]]}}, "values": {"formation_energy_eV_per_atom": -1.047, "energy_above_hull_meV_per_atom": 50, "band_gap_eV": 3.63, "gap_is_direct": false, "least_direct_gap_eV": 3.67, "density_g_per_cm3": 5.01, "volume_Å3_per_atom": 48.2, "magnetic_order": "none", "formation_energy_with_spin_orbit_eV_per_atom": -0.95, "band_gap_with_spin_orbit_eV": 2.96, "least_direct_gap_with_spin_orbit_eV": 3.06, "dimensions_of_bonding": 3, "is_polar": false, "nearest_neighbours_Å": {"Rb–Au": 3.48, "Rb–At": 3.67}, "neighbours": {"Rb1": "2 Au at 3.65 Å and 4 At at 3.69 Å", "Rb2": "2 Au at 3.48 Å and 4 At (2 at 3.67 and 2 at 3.73 Å)", "Au": "6 Rb (4 at 3.48 and 2 at 3.65 Å) [octahedron, angles 85 to 95°]", "At": "6 Rb (2 at 3.67, 2 at 3.69 and 2 at 3.73 Å) [AtRb₆ octahedron, angles 87 to 93°]"}, "lowest_mixture_of_other_formulas": [{"formula": "RbAt", "space_group": "Pm-3m", "share_of_atoms": 0.667, "formation_energy_eV_per_atom": -1.516, "structure_is_by_analogy": true}, {"formula": "RbAu", "space_group": "Cmcm", "share_of_atoms": 0.333, "formation_energy_eV_per_atom": -0.26, "structure_is_from": "Alexandria"}], "energy_above_that_mixture_meV_per_atom": 50}, "notes_on_the_results": {"notes": ["The RbAu in the mixture lies 20 meV per atom below a measured form, which is in space group Pm-3m (COD 1517938).", "No moments survive from a start with parallel spins.", "The band gap is indirect, from the zone-boundary point k = (0.5, 0.5, 0.5) to the zone-boundary point k = (0, 0.5, 0.5). The least direct gap lies at the zone-boundary point k = (0, 0.5, 0.5). Here k is in the reciprocal axes of the conventional cell."]}, "run_times": {"relaxation_and_ground_state": ["The learned potential PET-MAD, first guess at the structure, which DFT may not use (6 atoms): 13 s on 4 vCPUs (AMD EPYC).", "Our DFT code, r²SCAN+rVV10 single point, 2 runs (6 atoms): 22 s (24 k-points) and 49 s (36 k-points, spin-polarised) on 4 vCPUs (Intel Xeon).", "Our DFT code, r²SCAN+rVV10 relaxation (6 atoms, 36 k-points, 25 steps): 6.3 min on 4 vCPUs (Intel Xeon).", "Our DFT code, r²SCAN+rVV10 relaxation (6 atoms, 135 k-points, 6 steps): 29 s on 16 vCPUs (Intel Xeon).", "Our DFT code, r²SCAN+rVV10 single point with band energies, 2 runs (6 atoms, 48 k-points): 29 s (bands at 30 k-points) and 38 s (bands at 61 k-points) on 4 vCPUs (Intel Xeon).", "Our DFT code, r²SCAN+rVV10+SOC single point with band energies, 2 runs (6 atoms, 24 k-points): 35 s (bands at 10 k-points) and 3.6 min (with a search for the band edges over many further k-points) on 16 vCPUs (Intel Xeon).", "Together these used 1.8 vCPU-hours."]}}